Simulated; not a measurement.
{"formula": "Y4SeS3", "space_group": "P6_3/mmc", "property": "optical response and colour of a metal", "method": {"name": "r²SCAN", "program": "dft", "known_error": "In our tests on 21 metals, its reflectance near 633 nm missed the measured one by 4 percentage points in the median, but by 19 to 28 in copper, TiN and AuAl₂, and in an earlier test by 38 in VN."}, "notes": ["The spectrum is that of independent particles, without local fields or spin–orbit coupling. The free electrons' damping isn't calculated, but taken as 0.1 eV. The transitions between bands are smeared by 0.1 eV, and their lifetimes, which would smooth peaks and dips, are left out.", "A reflectance is a flat surface's at normal incidence, and the colour is that of its mirror reflection in daylight. They and ε are means over polarisations. The film is free-standing and has that mean ε, and the sunlight is AM1.5G. The sphere is far smaller than the wavelength, and a value for a range is a mean over photon energy.", "The lowest plasmon is taken as the first energy at which ε₁ rises through zero with an ε₂ under 2, or under 5 if that zero is sharp. The strongest peak of energy loss can lie far higher."], "values": {"unscreened_plasma_energy_of_free_electrons_eV": 3.09, "least_unscreened_plasma_energy_over_polarisations_eV": 1.89, "polarisation_of_plasmon_and_onset": "across c", "lowest_plasmon_eV": 2.96, "interband_onset_eV": null, "width_of_clear_window_above_plasmon_eV": 0.0, "reflectance_percent": {"450 nm": 41, "550 nm": 74, "633 nm": 79, "650 nm": 80}, "permittivity_at_633_nm": {"ε1": -11, "ε2": 5.7}, "interband_ε2": {"0.5 eV": 97, "0.75 eV": 39, "1 eV": 19, "1.25 eV": 26, "1.5 eV": 19, "2 eV": 5.0, "3 eV": 1.7, "5 eV": 3.7}, "plasmonic_quality_−ε1/ε2_at_633_nm": 1.9, "colour_CIELAB": {"L*": 89, "a*": -7, "b*": 29, "C*": 30}, "sunlight_absorbed_by_an_opaque_piece_percent": 32, "daylight_through_a_10_nm_film_percent": 63, "width_of_hyperbolic_range_eV": 0.14, "absorption_of_a_small_sphere_in_water_um2_per_um3": {"400 to 700 nm": 54, "700 to 1350 nm": 4.7}, "mean_interband_ε2_from_800_to_2500_nm": 33}, "structure": {"cell": {"a": 3.913, "c": 26.396}, "sites": [["Y", "4e", 0, 0, 0.1785], ["Y", "4f", "1/3", "2/3", 0.0637], ["Se", "2c", "1/3", "2/3", 0.25], ["S", "2a", 0, 0, 0], ["S", "4f", "1/3", "2/3", 0.6211]], "relaxed_in": "r²SCAN", "starting_structure": "a calculated one from the Alexandria database"}, "ground_state": {"method": "r²SCAN", "program": "dft", "energy_above_hull_meV_per_atom": 0, "magnetic_order": "none"}, "notes_on_the_results": {"notes": ["The free electrons' plasma energy is 3.09 eV (3.5 across c and 1.9 along c). The plasmon is given for light polarised across c, where the crystal conducts best. With the transitions between bands, the lowest plasmon lies at 2.96 eV, where that polarisation's ε₁ rises through zero and ε₂, with the free electrons' part, is 1.4. By axis, the lowest plasmons are: 2.96 eV across c and none under 8 eV (a zero at 0.13 eV is too damped) along c.", "For light polarised across c, the ε₂ of the transitions between bands is already over 1 at 0.3 eV, the lowest energy that is looked at, so no onset is given. It is over 1 at the plasmon, so no clear window, in which it would stay under 1, opens there.", "At 633 nm, depending on the polarisation, it reflects 81% across c and 77% along c, a contrast of 4 points.", "Between 0.5 and 5 eV, a small sphere of it in water absorbs with its most prominent peak at 2.52 eV, where its cross-section for each volume is 114 μm² per μm³ and ε is −2.6 + 1.8i for the polarisation that absorbs most. The sphere's plasmon needs ε₁ near −3.5 and a small ε₂.", "From 0.94 eV to 1.08 eV the crystal is hyperbolic: ε₁ is negative for one polarisation and positive for another, and in both larger in size than ε₂. The loss matters least at 1.00 eV, where ε is −38 + 20i across c and 23 + 20i along c. Its lower end is set by the positive ε₁, and just beyond it ε is 17 + 17i along c. Its upper end is set by the positive ε₁, and just beyond it ε is 29 + 29i along c."]}, "run_times": {"this_property": ["r²SCAN single point with independent-particle optics (16 atoms, 242 k-points, 219 bands, k·p interpolation between the k-points): 3.5 min on 4 vCPUs (AMD EPYC)."]}}